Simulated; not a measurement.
{"formula": "K2AsOF5", "space_group": "I4mm", "property": "effective masses", "method": {"name": "r²SCAN without spin–orbit coupling or phonons, as the bare bands' conductivity masses, averaged over each edge's carriers at 300 K", "program": "The DFT code and BoltzTraP2 26.3.1", "known_error": "We have no test on bands as narrow as its holes', whose masses depend strongly on the functional, and whose real carriers often hop as small polarons, while in our tests the electrons' masses of 12 semiconductors were 8% off HSE06's."}, "notes": ["A carrier's mass is the harmonic mean over directions.", "The distance to the next band is the least at one k-point, among the states within 0.1 eV of the edge.", "The remaining notes are on the crystal's structure and ground state.", "The gap of a halide in r²SCAN is typically 25 to 35% too narrow, by our tests."], "values": {"electron_mass_mₑ": 0.84, "electron_masses_by_direction_mₑ": {"in the ab plane": 0.86, "along c": 0.79}, "electron_density_of_states_mass_mₑ": 0.82, "effective_density_of_conduction_states_at_300_K_per_cm3": 1.9e+19, "conduction_bottom_at": "Γ", "distance_to_the_next_conduction_band_eV": 3.75, "hole_mass_mₑ": 7.4, "hole_masses_by_direction_mₑ": {"in the ab plane": 6.7, "along c": 9.5}, "hole_density_of_states_mass_mₑ": 12, "effective_density_of_valence_states_at_300_K_per_cm3": 1e+21, "valence_top_at": "Γ", "distance_to_the_next_valence_band_eV": 0.0}, "structure": {"cell": {"a": 5.636, "c": 8.705}, "sites": [["K", "4b", 0, 0.5, 0], ["As", "2a", 0, 0, 0.2401], ["O", "2a", 0, 0, 0.0497], ["F", "2a", 0, 0, 0.4502], ["F", "8c", 0.224, 0.224, 0.2645]], "relaxed_in": "r²SCAN", "starting_structure": "a calculated one from the Alexandria database"}, "ground_state": {"method": "r²SCAN", "program": "dft", "energy_above_hull_meV_per_atom": 4, "magnetic_order": "none"}, "notes_on_the_results": {"notes": ["Two bands meet at the valence top, to within 5 meV."]}, "run_times": {"this_property": ["r²SCAN single point with band energies, 3 runs (9 atoms, 75 k-points): from 12 s (bands at 49 k-points) to 27 s (bands at 162 k-points) on 4 vCPUs (Intel Xeon), summing to 53 s.", "r²SCAN single point with band energies, 2 runs (9 atoms, 75 k-points, bands at 320 k-points): 14 to 16 s each on 16 vCPUs (Intel Xeon).", "BoltzTraP2, band interpolation and Boltzmann transport (9 atoms, 3 bands, 237 irreducible k-points): 4 s on 4 vCPUs (Intel Xeon).", "Together these used 12 vCPU-minutes."]}}